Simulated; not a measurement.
{"material": "3 layers of α-In₂Se₃ (fourfold side down), stacked as AbBcA CaAbC BcCaB", "series": ["3 layers of α-In₂Se₃: the stacking changes"], "method": "Plane-wave PAW DFT in VASP, with static nuclei and a dipole correction, for a free-standing stack. It's relaxed in r²SCAN+rVV10 at 380 eV and 9×9 k-points, and again in each of rev-vdW-DF2, optB86b-vdW and LDA, on that method's own lattice. The lattice is the lone layer's. HSE06-D3(BJ) gives single points on the r²SCAN+rVV10 structures, at 350 eV and 6×6 k-points. Levels are generalised Kohn–Sham ones, on the mesh and the lines of symmetry, or for HSE06 on its mesh and at the main method's edges and valleys. Spin–orbit coupling is left out unless it's named, and starts with spin were tried in r²SCAN+rVV10. Each layer's type of structure is assumed, and it may never have been made in that form. The stacking is chosen, and keeps its threefold symmetry. It needn't be the lowest. Where a gap is closed, or so small that the smearing lets charge cross it, those k-points are too few. So unless a doubt says otherwise, the levels there, and any step and moved electrons, are from single points with 30×30 k-points and a smearing of 0.01 eV. So is the binding energy, while the structures keep the usual settings. The FFT grids are set by hand, so that compared runs share them, and VASP warns wherever one is under its accurate size.", "definitions": "A stacking's letters are its planes' sites from the bottom, with capitals for the anions and a space between layers. Two layers are parallel if the sites run the same way from the first plane of each to its second. The binding energy is against the layers alone on the same lattice, per area of one interface, and a spacing is between the facing planes of atoms. The potential's step is the electrostatic potential in the vacuum above less that below, and so is positive where the dipole points up. An electron's vacuum level is that much higher below than above. The polarisation is the dipole per area, which is ε₀ times the step. The moved electrons are those that cross the middle of a gap as the layers are put together.", "known_errors": ["Against measurements, r²SCAN+rVV10's mean absolute error, as a share of their mean, is 16% for the steps of BN's and four dichalcogenides' parallel stacks of 2 to 6 layers (chiefly Wang et al., arXiv:2108.07659, and Cao et al., arXiv:2407.20303; 14 values, mostly too low; 18% in changes between like cases, with 13 of 16 the right way; mark met); 0.3% for hexagonal layers' lattice constants, against their bulk crystals' (11 values, mostly too high; 2.2% in changes between like cases, with 53 of 53 the right way; mark met); 1.6% for the distances between layers' middles, against their bulk crystals' (13 values, mostly too high; 3.4% in changes between like cases, with 67 of 67 the right way; mark met). The marks are our own, and were set beforehand.", "r²SCAN+rVV10's steps are 10% off measured ones in bilayers and 20% in thicker stacks, for BN and dichalcogenides. It puts MoS₂'s above those of WS₂, MoSe₂ and WSe₂, where the one study of all four puts it lowest.", "The LDA has no long-range dispersion. Its binding energies in an early sample of bilayers differ from r²SCAN+rVV10's by 34% (144 cases, mostly below, and 50% at worst).", "Band edges and gaps weren't checked against measurements. These methods' gaps, HSE06's included, are usually under a free layer's quasiparticle gap."], "doubts": ["Some of these results are doubtful; see the notes after them."], "layers": [{"layer": "α-In₂Se₃ (fourfold side down)", "structure": "of α-In₂Se₃'s type", "r²SCAN+rVV10": {"own_lattice_constant_A": 4.028, "strain_percent": 0.0, "size_of_its_own_step_V": 1.364}}], "each_layer_against_the_one_below": ["parallel", "parallel"], "lattice_constant_A": {"r²SCAN+rVV10": 4.028, "rev-vdW-DF2": 4.057, "optB86b-vdW": 4.047, "LDA": 3.982}, "binding_energy_meV_per_A2": {"r²SCAN+rVV10": 16.43, "LDA": 11.66}, "spacings_from_the_bottom_A": {"r²SCAN+rVV10": [3.133, 3.134], "rev-vdW-DF2": [3.037, 3.036], "optB86b-vdW": [3.034, 3.033], "LDA": [2.912, 2.912]}, "potential's_step_mV": {"r²SCAN+rVV10": -2756.8, "rev-vdW-DF2": -2156.1, "optB86b-vdW": -2174.6, "LDA": -2392.3}, "methods_agree_on_its_sign": "yes", "polarisation_pC_per_m": {"r²SCAN+rVV10": -24.409, "rev-vdW-DF2": -19.091, "optB86b-vdW": -19.254, "LDA": -21.182}, "rise_of_the_mean_potential_at_the_atoms_from_each_layer_to_the_next_mV": {"r²SCAN+rVV10": [-768.8, -733.0], "rev-vdW-DF2": [-580.9, -518.3], "rev-vdW-DF2 with spin–orbit coupling": [-574.6, -510.2], "optB86b-vdW": [-586.0, -523.6], "LDA": [-655.3, -601.1]}, "electrons_moved_up_across_each_gap_1e12_per_cm2": {"r²SCAN+rVV10": [-13.39, -14.32]}, "note_on_the_edges": "In r²SCAN+rVV10, rev-vdW-DF2, rev-vdW-DF2 with spin–orbit coupling, optB86b-vdW and LDA the filled and empty bands cross or nearly touch, so there is little or no gap.", "r²SCAN+rVV10_structure": {"cell_A": [[3.4881, -2.0138, 0.0], [3.4881, 2.0138, 0.0], [0.0, 0.0, 41.0]], "fractional_positions": {"Se": "0.0000 0.0000 0.1768; 0.3333 0.3333 0.2683; 0.0000 0.0000 0.3414; 0.6667 0.6667 0.4178; 0.0000 0.0000 0.5093; 0.6667 0.6667 0.5823; 0.3333 0.3333 0.6588; 0.6667 0.6667 0.7502; 0.3333 0.3333 0.8234", "In": "0.3333 0.3333 0.2070; 0.6667 0.6667 0.3092; 0.0000 0.0000 0.4479; 0.3333 0.3333 0.5500; 0.6667 0.6667 0.6888; 0.0000 0.0000 0.7912"}}, "notes_on_the_results": {"doubts": ["In r²SCAN+rVV10, rev-vdW-DF2, rev-vdW-DF2 with spin–orbit coupling, optB86b-vdW and LDA the gap of the stack is under 0.15 eV, or closed (bands that overlap can show as a negative gap, or as a small positive one). So small a gap is rough, since the k-mesh and the smearing can move it by a few hundredths of an eV or more.", "No result for HSE06: VASP's electrons didn't converge."]}, "run_times": ["r²SCAN+rVV10 relaxation in VASP, 3 runs (5 atoms): 115 to 306 s each on 8 vCPUs (AMD EPYC, Intel Xeon).", "r²SCAN+rVV10 relaxation in VASP, 2 runs (15 atoms): 519 to 2,071 s each on 16 vCPUs (AMD EPYC).", "r²SCAN+rVV10 single point and bands in VASP, 2 runs (15 atoms): 1,093 to 1,820 s each on 32 vCPUs (AMD EPYC, Intel Xeon).", "r²SCAN+rVV10 single points in VASP (5 atoms): 318 s on 32 vCPUs (Intel Xeon).", "rev-vdW-DF2 relaxation in VASP, 3 runs (5 to 15 atoms): 144 to 1,076 s each on 8 vCPUs (AMD EPYC).", "rev-vdW-DF2 single point and bands in VASP (15 atoms): 245 s on 16 vCPUs (AMD EPYC).", "rev-vdW-DF2 single point and bands with spin–orbit coupling in VASP, 2 runs (15 atoms): 1,268 to 5,625 s each on 32 vCPUs (AMD EPYC, Intel Xeon).", "rev-vdW-DF2 single point and bands in VASP (15 atoms): 546 s on 32 vCPUs (Intel Xeon).", "rev-vdW-DF2 single points in VASP (5 atoms): 93 s on 16 vCPUs (AMD EPYC).", "optB86b-vdW relaxation in VASP, 3 runs (5 to 15 atoms): 130 to 1,133 s each on 8 vCPUs (AMD EPYC, Intel Xeon).", "optB86b-vdW single point and bands in VASP (15 atoms): 539 s on 16 vCPUs (Intel Xeon).", "optB86b-vdW single point and bands in VASP (15 atoms): 903 s on 32 vCPUs (AMD EPYC).", "optB86b-vdW single points in VASP (5 atoms): 218 s on 16 vCPUs (Intel Xeon).", "LDA relaxation in VASP, 3 runs (5 to 15 atoms): 52 to 703 s each on 8 vCPUs (AMD EPYC).", "LDA single point and bands in VASP (15 atoms): 564 s on 16 vCPUs (AMD EPYC).", "LDA single point and bands in VASP (15 atoms): 701 s on 32 vCPUs (AMD EPYC).", "LDA single points in VASP (5 atoms): 195 s on 16 vCPUs (Intel Xeon).", "r²SCAN+rVV10 single points with spin in VASP (15 atoms): 5,975 s on 16 vCPUs (AMD EPYC).", "r²SCAN+rVV10 single points of the layers, together and alone, in VASP (15 atoms): 2,007 s on 32 vCPUs (AMD EPYC).", "hybrid's single point in VASP, with no result as it passed its time limit: 28,804 s on 32 vCPUs (AMD EPYC).", "hybrid's single point in VASP, with no result: 20,298 s on 60 vCPUs (AMD EPYC)."]}